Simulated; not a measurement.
{"formula": "MnFe3Ga", "space_group": "P2_1/m", "property": "relaxed structure and formation energy", "method": {"name": "r²SCAN", "program": "dft", "known_error": "On magnetic metals in our tests, it missed measured formation enthalpies by 0.08 eV per atom and volumes by 2% on average. Its competing phases and elements may have used one too. Put on one zero, their energies agreed within 0.13 meV per atom in nine of ten, but about one magnetic run in fifty ended in another state."}, "notes": ["A learned potential took the relaxation's first steps, and DFT finished it. No distortion of lower symmetry was looked for, except any that an order of spins or orbitals brings, so the crystal may be unstable against one.", "The hull is built from a list of measured and predicted phases of these elements, in the same method. Most of those were relaxed by a learned potential and then loosely by DFT, which in a few left the potential's cell as it was.", "In our tests the cohesive energies of 22 transition metals missed by 0.4 eV per atom on average, and a compound carries its elements' errors in proportion.", "The states at the Fermi level are averaged over about 0.1 eV.", "A label such as Fe1 counts that element's sites, in the structure's order.", "The formation energy is relative to antiferromagnetic δ-Mn (lower in r²SCAN than its usual form), ferromagnetic bcc Fe and α-Ga.", "Our list of phases has no other structure of this formula, so none was compared.", "r²SCAN puts the magnetic metals Cr, Fe and Co too low in energy beside many of their compounds, so one that has been made can seem unstable, most of all where that element is among its competing phases. In our tests, the formation energies of CoSb, Co₂P, Zr₂Co, HfCo₂, FeGe, FeSi and Cr₃Si lay about 0.1 to 0.2 eV per atom above measured ones, but those of Pt's alloys with Cr or Fe (CrPt₃, FePt, FePt₃ and Fe₃Pt) lay about as far below.", "r²SCAN can give a metal moments that are too large, or that the real one lacks, and can choose the wrong order."], "values": {"formation_energy_eV_per_atom": -0.035, "energy_above_hull_meV_per_atom": 82, "cohesive_energy_eV_per_atom": 4.05, "band_gap_eV": 0.0, "states_at_fermi_level_per_eV_per_atom": 0.53, "unenhanced_sommerfeld_coefficient_mJ_per_K2_per_mol_of_atoms": 1.24, "density_g_per_cm3": 7.69, "volume_Å3_per_atom": 12.62, "magnetic_order": "ferromagnetic", "kind_of_order_is_decided_in_this_method": true, "net_moment_μB_per_formula_unit": 11.12, "dimensions_of_bonding": 3, "is_polar": false, "nearest_neighbours_Å": {"Fe–Fe": 2.42, "Fe–Ga": 2.51, "Mn–Ga": 2.54}, "neighbours": {"Mn": "2 Ga at 2.54 and 2.82 Å, 8 Fe at 2.55 to 2.87 Å and 2 Mn at 2.79 Å", "Fe1": "6 Fe (2 at 2.42 to 2.48 and 4 at 2.86 to 2.94 Å), 3 Ga (2 at 2.52 and 1 at 2.59 Å) and 3 Mn (2 at 2.55 and 1 at 2.59 Å)", "Fe2": "5 Fe (2 at 2.48, 2 at 2.51 and 1 at 2.94 Å), 3 Ga (1 at 2.51 and 2 at 2.75 Å) and 4 Mn (1 at 2.56, 2 at 2.59 and 1 at 2.87 Å)", "Fe3": "7 Fe (4 at 2.42 to 2.51 and 3 at 2.86 to 2.89 Å), 4 Ga (2 at 2.58, 1 at 2.64 and 1 at 2.91 Å) and 1 Mn at 2.62 Å", "Ga": "10 Fe at 2.51 to 2.91 Å and 2 Mn at 2.54 and 2.82 Å"}, "shortest_distances_of_other_pairs_Å": {"Ga–Ga": 3.18}, "lowest_mixture_of_other_formulas": [{"formula": "Fe5Ga", "space_group": "C2/m", "share_of_atoms": 0.6, "formation_energy_eV_per_atom": -0.09, "structure_is_by_analogy": true}, {"formula": "Mn3Ga", "space_group": "I4/mmm", "share_of_atoms": 0.267, "formation_energy_eV_per_atom": -0.172, "structure_is_from": "the Materials Project"}, {"formula": "Fe3Ga", "space_group": "Pm-3m", "share_of_atoms": 0.133, "formation_energy_eV_per_atom": -0.126, "structure_is_from": "the Materials Project"}], "energy_above_that_mixture_meV_per_atom": 82}, "structure": {"cell": {"a": 4.782, "b": 4.182, "c": 6.459, "beta": 102.34}, "sites": [["Mn", "2e", 0.0382, 0.25, 0.3657], ["Fe", "2e", 0.2468, 0.25, 0.7701], ["Fe", "2e", 0.6342, 0.25, 0.5685], ["Fe", "2e", 0.8544, 0.25, 0.9529], ["Ga", "2e", 0.4509, 0.25, 0.1746]], "relaxed_in": "r²SCAN", "before_relaxation": {"source": "a calculated one from the Alexandria database", "space_group": "P2_1/m", "cell": {"a": 4.722, "b": 4.076, "c": 6.305, "beta": 102.81}, "sites": [["Mn", "2e", 0.0336, 0.25, 0.3555], ["Fe", "2e", 0.2363, 0.25, 0.7433], ["Fe", "2e", 0.6454, 0.25, 0.5636], ["Fe", "2e", 0.8668, 0.25, 0.9541], ["Ga", "2e", 0.4473, 0.25, 0.1617]]}}, "run_times": {"relaxation_and_ground_state": ["The learned potential PET-OMat, first guess at the structure, which DFT may not use (10 atoms): 8 s on 4 vCPUs (AMD EPYC).", "r²SCAN single point, 41 runs (spin-polarised): from 16 s (10 atoms, 360 k-points, light settings) to 6.2 min (20 atoms, 336 k-points) on 4 vCPUs, summing to 37 min.", "r²SCAN single point, 6 runs (spin-polarised, light settings): from 10 s (20 atoms, 180 k-points) to 59 s (20 atoms, 175 k-points) on 16 vCPUs, summing to 2.5 min.", "r²SCAN single point, 3 runs (20 atoms, 180 k-points, spin-polarised, light settings): 3 to 4 s each on one H100 GPU, summing to 10 s.", "r²SCAN relaxation, 2 runs (10 atoms, spin-polarised): 83 s (336 k-points, 7 steps) and 9.5 min (288 k-points, 13 steps) on 4 vCPUs.", "r²SCAN relaxation, 2 runs (20 atoms, spin-polarised): 5 s (168 k-points, 6 steps) and 5 s (144 k-points, 8 steps) on one H100 GPU.", "r²SCAN relaxation (10 atoms, 288 k-points, spin-polarised, 4 steps): 27 s on 16 vCPUs (Intel Xeon).", "r²SCAN single point with band energies, 2 runs (10 atoms, 672 k-points, bands at 246 k-points, spin-polarised): 76 s to 4.2 min each on 4 vCPUs (AMD EPYC).", "Together these used 4.4 vCPU-hours and 20 s of an H100."]}}